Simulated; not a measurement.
{"property": "capture of carriers at a defect's level", "host": "bixbyite Y₂O₃", "formula": "Y2O3", "space_group": "Ia-3", "defect": "Bi on a site of Y", "symbol": "Bi_Y", "level": "(-1/-2)", "lies_on": "site 1 of Y's 2 kinds (6 O at a mean 2.28 Å in the crystal)", "method": "Every value is calculated by DFT, and not measured, in our plane-wave PAW DFT code. Each is under its method's name: the screened hybrid HSE06; DD-r²SCAN, which is r²SCAN with a share of 1/ε∞ = 0.267 of unscreened exact exchange; the middle-range hybrid HISS; or plain r²SCAN, whose gap is too narrow. The cell has 160 sites, on r²SCAN's lattice, with one mean-value k-point and smooth cutoffs centred on 510 eV (HSE06 and HISS) and 540 eV (DD-r²SCAN and r²SCAN). Each charge's start came from a search of many sites, shapes and spins in r²SCAN and HSE06. HSE06 relaxed those starts. To find two states that a downhill path joins, one charge's structure is then given the other charge and relaxed. Each method relaxed both states at those spins, and followed each along the line through the minima, with closed shells kept unpolarised. Lower electronic states were searched for at both minima's structures, and not at the other points. The points take a looser SCF tolerance than the default, which moved a test's energy by under 0.2 meV. Where the carrier leaves its orbital on the defect, the difference of the two curves is extended as a straight line. Levels have Kumagai and Oba's correction (Phys. Rev. B 89, 195205), and count from that method's own band edges. The ions beyond the cell are added, as a second vibration that a point charge displaces, to the relaxation energies, Huang–Rhys factors, light, barriers and cross-sections. Cross-sections follow Alkauskas, Yan and Van de Walle (Phys. Rev. B 90, 075202), on each method's anharmonic curves. All take HSE06's electron–phonon coupling with the bands within 26 meV of the edge, uncorrected for the cell's charge, and a point charge's Sommerfeld factor at HSE06's harmonic mean mass. That analysis is by our own code. There is no spin–orbit coupling, dispersion term, vibrational entropy or narrowing of the gap by vibrations.", "lab_check": {"result": "This kind missed most of the marks that were set before it was compared with measurements. Only its levels passed. The figures are HSE06's, mostly for Si, Ge and GaN, and no gate oxide or silicon nitride was checked.", "levels": "Passed in HSE06 and DD-r²SCAN, and missed in the other two. 55 of 57 were found, and missed by 0.13 eV on average (10% of the gap), and by up to 0.67. DD-r²SCAN's missed by 0.13, HISS's by 0.18 and r²SCAN's by 0.28. Differences within a host missed by 0.14 eV, which is 90% of their mean size, though those over 0.2 eV had the right sign in 93% of pairs. The only three in oxides (Ga₂O₃ and ZnO) were all about 0.4 eV too shallow (34 to 71% of their depth). HSE06's gaps of GaN and AlN are 8% too narrow, and the other hybrids' 5 to 16% too wide. Oxides' gaps may be further off.", "relaxation_energies": "Missed. 20 were too large by 0.17 eV on average (53% of the measured mean), as an offset and not a factor, and the other hybrids' were larger still. In GaN about 0.07 eV of that comes from how the measured ones are defined. Changes within a host were good to 28%, and those over 0.1 eV had the right sign in 96% of pairs. Ten phonon energies were 37% too low, largely as they leave out the ions beyond the cell.", "light": "Missed. All 16 energies were too low, by 0.45 eV on average (17%; DD-r²SCAN's missed by 12% and HISS's by 11%) and by up to 1.3 in ZnO, though changes over 0.2 eV within a host all had the right sign. Ten widths in GaN were within 11% on average, but their order was unreliable.", "cross_sections": "Missed badly. 30 of 44 got a value. The 16 that release under three times their relaxation energy were off by a median factor of 10, and by up to 10⁵. The other 14 were off by a median factor of about 6,000, and by up to 10¹⁰ or more, nearly all too low, as were all 7 at attractive centres.", "barriers": "Missed. The cross-sections' own had a value for only 11, which missed by 0.02 eV on average, or as much as their size. Of the 16 classical barriers on the curves, 8 were under 0.1 eV, and the rest were 0.12 to 2.3 eV. So a high barrier or a small cross-section here doesn't show that the real capture is slow."}, "known_error": "A random sample, of 69 levels of 25 defects, was repeated in HSE06 in a cell about twice as large, at one k-point. In gaps over 2 eV the levels moved by 0.3% of the gap on average, the relaxation energies by 1.5% of their mean and the barriers by 5% of theirs. In narrower gaps those were 1.3%, 7% and 27%, the last mostly in a few cases. Cross-sections typically moved under twofold, but at worst by over 10⁵ (in Ge). By the later, fuller set of those repeats, about one in nine distances between the minima, and one in seven Huang–Rhys factors, moved by 10% or more. Searching 26 crossings in all coordinates changed their barriers by about 20% of their mean, and lowered 5 by over 0.1 eV. In a small cell, VASP's HSE06 repeated 172 sums of the two relaxation energies to 0.3% of their mean in the wider gaps, and to 0.5% in the narrower. In one more it ended in another electronic state, and was 55% higher. A barrier that rests on an extended curve is rough. Searching 47 defects again, with three times the random moves, found a state that was over 0.1 eV lower at 5 of their 154 stable charges (3%), all in oxides.", "definitions": "Q is the mass-weighted distance along the straight line from the higher charge's minimum (x = 0) to the lower's (x = 1). A charge's relaxation energy is its energy at the other's structure above its own minimum. Its phonon energy is from the cell's curvature along Q about that minimum, and its Huang–Rhys factor counts the phonons in its relaxation. A barrier on the curves is the least classical energy at which the two states meet, with the carrier at its band's edge. Tunnelling or a crossing off the line can make a real activation energy far lower, and a repulsive centre's field adds to it. Marcus's is (released − λ)²/4λ, for the mean relaxation energy λ, where the two are within twofold. A capture is inverted if it releases more than the final charge's relaxation energy. Light's energies are vertical ones, between the level and that band's edge. They're given where they lie in the gap and both charges keep the carrier on the defect, and don't show that it glows. A width is at half height, for a Gaussian. It takes one vibration along the line for all those in the cell, and so is narrower than they would give wherever soft and stiff ones both take part. A cross-section is for direct capture by many phonons alone, into one final structure, and is the coefficient over √(3kT/m), with the density-of-states mass. It leaves out capture through excited or hydrogen-like states, other vibrations, Auger capture and light, so a real one can be far larger. The carrier is taken to be in its band, though many oxides trap holes by themselves. A host's atom between the sites, with an empty site beside it, has sometimes just swung aside by about 1 Å, with its bonds whole. A small v is a vacancy.", "notes_with_values_in_HSE06_unless_they_name_another_method": ["In this host HSE06 traps a hole with no defect, about 0.13 eV from its band's edge. So a defect binds one only by as much as its level is deeper than that.", "Some of these results are doubtful; see the notes after them."], "band_gap_eV": {"HSE06": 5.66, "DD-r²SCAN": 6.82, "HISS": 6.42, "r²SCAN": 4.67}, "level_above_valence_band_eV": {"HSE06": 4.6, "DD-r²SCAN": 5.34, "HISS": 5.22, "r²SCAN": 3.94}, "distance_between_the_minima_u½Å": {"HSE06": 6.68, "DD-r²SCAN": 6.58, "HISS": 6.73, "r²SCAN": 6.53}, "longest_move_of_an_atom_Å": {"HSE06": 0.43, "DD-r²SCAN": 0.42, "HISS": 0.44, "r²SCAN": 0.42}, "part_of_each_relaxation_energy_from_ions_beyond_the_cell_eV": 0.29, "states": [{"charge": -1, "net_spin_μB": 1, "structure_in_HSE06": "One Bi lies 0.30 Å from a 6-fold site of Y, with 6 O at 2.37 to 2.61 Å.", "relaxation_energy_eV": {"HSE06": 1.26, "DD-r²SCAN": 1.29, "HISS": 1.33, "r²SCAN": 1.2}, "phonon_energy_meV": {"HSE06": 13, "DD-r²SCAN": 14, "HISS": 14, "r²SCAN": 13}, "Huang_Rhys_factor": {"HSE06": 76.0, "DD-r²SCAN": 76.0, "HISS": 79.0, "r²SCAN": 72.0}}, {"charge": -2, "net_spin_μB": 0, "structure_in_HSE06": "One Bi lies 0.75 Å from a 6-fold site of Y, with 3 O at 2.33 Å.", "relaxation_energy_eV": {"HSE06": 1.3, "DD-r²SCAN": 1.36, "HISS": 1.39, "r²SCAN": 1.2}, "phonon_energy_meV": {"HSE06": 15, "DD-r²SCAN": 16, "HISS": 16, "r²SCAN": 15}, "Huang_Rhys_factor": {"HSE06": 69.0, "DD-r²SCAN": 71.0, "HISS": 74.0, "r²SCAN": 64.0}}], "electron_capture": {"reaction": "Bi_Y(-1) + e⁻ → Bi_Y(-2)", "centre": "repulsive", "energy_released_eV": {"HSE06": 1.05, "DD-r²SCAN": 1.47, "HISS": 1.2, "r²SCAN": 0.73}, "barrier_on_the_curves_eV": {"HSE06": 0.01, "DD-r²SCAN": 0.0, "HISS": 0.01, "r²SCAN": 0.05}, "Marcus's_barrier_eV": {"HSE06": 0.01, "DD-r²SCAN": 0.0, "HISS": 0.0, "r²SCAN": 0.05}, "emitted_light_eV": {"DD-r²SCAN": 0.11}, "absorbed_light_that_frees_the_carrier_eV": {"HSE06": 2.32, "DD-r²SCAN": 2.76, "HISS": 2.53, "r²SCAN": 1.93}, "direct_multiphonon_cross_section_at_300_K_cm²": {"HSE06": 3.5e-17, "DD-r²SCAN": 5.9e-17, "HISS": 4.4e-17, "r²SCAN": 6.9e-18}, "its_range_among_the_hybrids_in_decades": 0.2, "in_HSE06": {"coupling_eV_per_u½Å": 0.0065, "coupling_taken_at": "Bi_Y(-2)", "Sommerfeld_factor_at_300_K": 0.015, "coefficient_at_300_K_cm³_per_s": 5.6e-10, "cross_section_cm²": {"150 K": 1.1e-17, "450 K": 5.4e-17}, "its_activation_energy_near_300_K_eV": 0.03}}, "hole_capture": {"reaction": "Bi_Y(-2) + h⁺ → Bi_Y(-1)", "centre": "attractive", "energy_released_eV": {"HSE06": 4.6, "DD-r²SCAN": 5.34, "HISS": 5.22, "r²SCAN": 3.94}, "barrier_rests_on_an_extended_curve_in": "HSE06", "barrier_on_the_curves_eV": {"HSE06": "over 2.5", "DD-r²SCAN": "over 2.5", "HISS": "over 2.5", "r²SCAN": "not found, as too few points count"}, "Marcus's_barrier_eV": {"HSE06": 2.16, "DD-r²SCAN": "over 2.5", "HISS": "over 2.5", "r²SCAN": 1.57}, "emitted_light_eV": {"HSE06": 3.34, "DD-r²SCAN": 4.05, "HISS": 3.89, "r²SCAN": 2.74}, "its_width_at_0_K_eV": {"HSE06": 0.43, "DD-r²SCAN": 0.43, "HISS": 0.44, "r²SCAN": 0.42}, "absorbed_light_that_frees_the_carrier_eV": {"DD-r²SCAN": 6.71}, "doubts_on_the_cross_section": "In HSE06 the capture releases over three times its relaxation energy, where one vibration gives far too little, and other routes usually take over. An attractive centre often captures much faster through its hydrogen-like states.", "direct_multiphonon_cross_section_at_300_K_cm²": {"HSE06": "under 1e-24", "DD-r²SCAN": "under 1e-24", "HISS": "under 1e-24"}, "in_HSE06": {"coupling_eV_per_u½Å": 0.016, "coupling_taken_at": "Bi_Y(-1)", "Sommerfeld_factor_at_300_K": 40.0}}, "agreement_between_methods": {"the_level_lies": {"in the gap's upper half": "HSE06, DD-r²SCAN, HISS and r²SCAN"}, "the_lower_barrier_on_the_curves_is": {"the electron's": "HSE06, DD-r²SCAN and HISS"}, "the_electron's_capture_is": {"not inverted": "HSE06, HISS and r²SCAN", "inverted": "DD-r²SCAN"}, "the_hole's_capture_is": {"inverted": "HSE06, DD-r²SCAN, HISS and r²SCAN"}, "range_of_λ_among_the_hybrids_as_percent_of_its_mean": 6}, "atoms_in_HSE06": {"orbital_that_takes_the_carrier": "By Löwdin's projections at x = 0.5 and one k-point, which can make like atoms differ, it has 54% on Bi1 (mostly p), 6% on Y1 (mostly d), 6% on Y2 (mostly d) and 6% on Y3 (mostly d), and 1% on the half of the atoms that is furthest from the defect.", "bonds_and_near_distances_that_change_most_Å_from_-1_to_-2": ["O5–Bi1 2.611 → 3.047", "O6–Bi1 2.611 → 3.047", "O4–Bi1 2.611 → 3.046", "O6–Y5 2.218 → 2.162", "O5–Y6 2.219 → 2.162", "Y4–O4 2.219 → 2.163"], "columns": "atom | place at x = 0, in Å from the defect's middle | move to x = 1, in Å | moments at x = 0 and 1, in μB | Bader charges likewise", "nearest_atoms": ["Bi1 | 0.00 0.00 0.00 | 0.25 -0.25 -0.25 | 0.46 0.00 | 1.38 0.74", "O1 | -1.41 -1.43 -1.27 | -0.04 -0.04 -0.01 | 0.04 0.00 | -1.44 -1.43", "O2 | 1.27 1.41 -1.43 | 0.01 0.04 -0.04 | 0.04 0.00 | -1.44 -1.43", "O3 | 1.43 -1.27 1.41 | 0.04 -0.01 0.04 | 0.04 0.00 | -1.44 -1.43", "O4 | 1.05 1.76 1.61 | 0.09 0.14 0.10 | 0.04 0.00 | -1.45 -1.46", "O5 | -1.76 1.61 -1.05 | -0.14 0.10 -0.09 | 0.04 0.00 | -1.45 -1.46", "O6 | -1.61 -1.05 1.76 | -0.10 -0.09 0.14 | 0.04 0.00 | -1.45 -1.46", "Y1 | 2.81 0.17 -2.46 | -0.02 -0.04 0.03 | 0.05 0.00 | 2.22 2.19", "Y2 | 2.46 -2.81 0.17 | -0.03 0.02 -0.04 | 0.05 0.00 | 2.22 2.19", "Y3 | -0.17 -2.46 -2.81 | 0.04 0.03 0.02 | 0.05 0.00 | 2.22 2.19", "Y4 | -0.15 2.82 3.15 | 0.00 0.02 0.01 | 0.01 0.00 | 2.23 2.23", "Y5 | -3.15 0.15 2.82 | -0.01 0.00 0.02 | 0.01 0.00 | 2.23 2.23", "Y6 | -2.82 3.15 0.15 | -0.02 0.01 0.00 | 0.01 0.00 | 2.23 2.23"]}, "curves_in_HSE06": {"columns": "x | Q in u½Å | the cell's energy in eV above its own minimum, of Bi_Y(-1) | of Bi_Y(-2). Brackets mark a point that the curve leaves out, as one charge's electrons are changing their state there or before it, and a dash one that wasn't obtained.", "points": ["-1.55 | -10.38 | 2.707 | –", "-1.26 | -8.39 | 1.535 | –", "-0.80 | -5.36 | 0.582 | (2.406)", "-0.38 | -2.54 | 0.136 | 1.694", "0.00 | 0.00 | 0.000 | 1.006", "0.25 | 1.67 | 0.061 | 0.605", "0.50 | 3.34 | 0.242 | 0.285", "0.75 | 5.01 | 0.545 | 0.075", "1.00 | 6.68 | 0.968 | 0.000", "1.35 | 8.99 | 1.748 | 0.160", "1.66 | 11.11 | 2.667 | 0.618", "1.98 | 13.23 | 3.799 | 1.415", "2.31 | 15.41 | (5.213) | 2.613"]}, "host_crystal": {"primitive_cell_Å": ["5.3045 5.3045 5.3045", "5.3045 -5.3045 -5.3045", "-5.3045 5.3045 -5.3045"], "supercell_matrix": [[-1, 1, 0], [0, -1, 1], [1, 2, 1]], "nearest_image_Å": 15, "means_over_directions_in_r²SCAN": {"optical_permittivity": 3.75, "static_permittivity": 12.8, "mean_longitudinal_optical_phonon_meV": 74}, "masses_of_one_band_and_valley_in_HSE06": {"electron": {"density_of_states": 0.52, "harmonic_mean": 0.52}, "hole": {"density_of_states": 2.9, "harmonic_mean": 2.5}}}, "notes_on_the_results": {"notes_with_values_in_HSE06_unless_they_name_another_method": ["Bi_Y(-1) is never the lowest charge (a negative U), by at least 0.15 eV: 0 and -2 are equal at 4.62 eV from the valence band's edge, though their lowest states and its own aren't all on one kind of site.", "This Bi_Y(-2) lies 0.13 eV above the lowest that was found at that charge, which lies on site 2 of Y's 2 kinds (6 O at a mean 2.28 Å in the crystal). The level between the two charges' lowest states, which needs a change of site, is at 4.47 eV from the valence band's edge."]}, "run_times": ["HSE06 relaxation and search for lower electronic states in our DFT code, 4 runs (160 atoms): 29 to 49 s each on one H100.", "HSE06 in our DFT code: both charges' relaxations, the points of both curves, and the searches for lower electronic states (160 atoms): 245 s on one H100.", "HSE06 relaxation of the perfect supercell, and band edges in the primitive cell, in our DFT code (160 atoms): 20 s on one H200.", "HSE06 electron–phonon couplings with the band edges in our DFT code (160 atoms): 297 s on one H100.", "DD-r²SCAN in our DFT code: both charges' relaxations, the points of both curves, and the searches for lower electronic states (160 atoms): 297 s on one H100.", "DD-r²SCAN relaxation of the perfect supercell, and band edges in the primitive cell, in our DFT code (160 atoms): 20 s on one H200.", "HISS in our DFT code: both charges' relaxations, the points of both curves, and the searches for lower electronic states (160 atoms): 274 s on one H100.", "HISS relaxation of the perfect supercell, and band edges in the primitive cell, in our DFT code (160 atoms): 37 s on one H200.", "r²SCAN in our DFT code: both charges' relaxations, the points of both curves, and the searches for lower electronic states (160 atoms): 1,590 s on 32 vCPUs (AMD EPYC 9755).", "r²SCAN relaxation of the perfect supercell, and band edges in the primitive cell, in our DFT code (160 atoms): 18 s on 32 vCPUs (AMD EPYC)."]}